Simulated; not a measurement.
{"formula": "IrPt5", "space_group": "C2/m", "property": "relaxed structure and formation energy", "method": {"name": "r²SCAN", "program": "dft", "known_error": "On alloys and other crystals with few anions or none in our tests, it missed measured formation enthalpies by 0.05 eV per atom and volumes by 1.5% on average. Its competing phases and elements may have used any of our builds. Put on one zero, their energies agreed within 0.13 meV per atom in nine of ten, but about one magnetic run in fifty ended in another state."}, "notes": ["A learned potential took the relaxation's first steps, and DFT finished it. No distortion of lower symmetry was looked for, except any that an order of spins or orbitals brings, so the crystal may be unstable against one.", "The values with spin–orbit coupling rest on a further run, with no atom moved. All the others leave it out.", "The hull is built from a list of measured and predicted phases of these elements, in the same method. Most of those were relaxed by a learned potential and then loosely by DFT, which in a few left the potential's cell as it was.", "In our tests the cohesive energies of 22 transition metals missed by 0.4 eV per atom on average, and a compound carries its elements' errors in proportion.", "The states at the Fermi level are averaged over about 0.1 eV.", "A label such as Pt1 counts that element's sites, in the structure's order.", "The formation energy is relative to fcc Ir and fcc Pt.", "Our list of phases has no other structure of this formula, so none was compared."], "structure": {"cell": {"a": 9.191, "b": 2.774, "c": 7.856, "beta": 115.17}, "sites": [["Ir", "2a", 0, 0, 0], ["Pt", "2c", 0, 0, 0.5], ["Pt", "4i", 0.3315, 0, 0.6715], ["Pt", "4i", 0.3374, 0, 0.163]], "relaxed_in": "r²SCAN", "before_relaxation": {"source": "a calculated one from the Alexandria database", "space_group": "C2/m", "cell": {"a": 9.268, "b": 2.81, "c": 7.873, "beta": 115.03}, "sites": [["Ir", "2a", 0, 0, 0], ["Pt", "2c", 0, 0, 0.5], ["Pt", "4i", 0.3322, 0, 0.6713], ["Pt", "4i", 0.337, 0, 0.1632]]}}, "values": {"formation_energy_eV_per_atom": 0.04, "energy_above_hull_meV_per_atom": 40, "cohesive_energy_eV_per_atom": 5.88, "band_gap_eV": 0.0, "states_at_fermi_level_per_eV_per_atom": 1.53, "unenhanced_sommerfeld_coefficient_mJ_per_K2_per_mol_of_atoms": 3.61, "density_g_per_cm3": 21.39, "volume_Å3_per_atom": 15.11, "magnetic_order": "none", "formation_energy_with_spin_orbit_eV_per_atom": 0.04, "band_gap_with_spin_orbit_eV": 0.0, "states_at_fermi_level_with_spin_orbit_per_eV_per_atom": 1.46, "dimensions_of_bonding": 3, "is_polar": false, "nearest_neighbours_Å": {"Ir–Pt": 2.73, "Pt–Pt": 2.75}, "neighbours": {"Ir": "10 Pt (4 at 2.73, 4 at 2.75 and 2 at 2.81 Å) and 2 Ir at 2.77 Å [cuboctahedron]", "Pt1": "12 Pt at 2.76 to 2.81 Å [cuboctahedron]", "Pt2": "2 Ir at 2.75 Å and 10 Pt at 2.75 to 2.83 Å [cuboctahedron]", "Pt3": "3 Ir (2 at 2.73 and 1 at 2.81 Å) and 9 Pt at 2.75 to 2.79 Å [cuboctahedron]"}, "lowest_mixture_of_other_formulas": [{"formula": "Pt", "share_of_atoms": 0.833}, {"formula": "Ir", "share_of_atoms": 0.167}], "energy_above_that_mixture_meV_per_atom": 40}, "notes_on_the_results": {"notes": ["No lower state came from starting with parallel or opposed spins."]}, "run_times": {"relaxation_and_ground_state": ["The learned potential PET-MAD, first guess at the structure, which DFT may not use (6 atoms): 20 s on 4 vCPUs (AMD EPYC).", "r²SCAN single point, 18 runs: from 9 s (6 atoms, 512 k-points, light settings) to 94 s (12 atoms, 216 k-points, spin-polarised, light settings) on 4 vCPUs, summing to 11 min.", "r²SCAN relaxation, 2 runs (6 atoms): 28 s (432 k-points, 6 steps) and 43 s (972 k-points, 4 steps) on 4 vCPUs (Intel Xeon 6975P-C).", "r²SCAN single point with band energies (6 atoms, 540 k-points, bands at 614 k-points): 29 s on 4 vCPUs (Intel Xeon 6975P-C).", "r²SCAN single point with density of states (6 atoms, 240 k-points, 1,920-point k-mesh for the density of states): 26 s on 4 vCPUs (Intel Xeon).", "r²SCAN+SOC single point with density of states (6 atoms, 240 k-points, 1,920-point k-mesh for the density of states): 2.3 min on 4 vCPUs (Intel Xeon).", "Together these used 61 vCPU-minutes."]}}